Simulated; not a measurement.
{"formula": "SrCu2O2", "space_group": "I4_1/amd", "property": "large polarons", "method": {"name": "r²SCAN, by Fröhlich's model and Feynman's solution of it, from the band masses, the Born charges and the vibrations at Γ", "program": "dft", "known_error": "In our tests on six simple semiconductors and halides, the electrons' coupling lay within 20% of the value that follows from measurements in five (listed by Devreese, arXiv:cond-mat/0004497) and was half of it in CuCl (whose measured phonon we took from memory), and holes, edges of d or f bands and compounds of Pb, Bi or Po weren't tested."}, "notes": ["Masses are in electron masses, at the polar phonons' energy from each band edge, and α is the Fröhlich coupling. The model leaves out short-range forces, which can trap a carrier whatever its α.", "The remaining notes are on the crystal's structure and ground state.", "r²SCAN binds monovalent Cu in oxides too weakly against divalent Cu and the metal, by about 0.1 eV for each Cu atom in our test against measurement. So it makes Cu₂O unstable against CuO and Cu, though the real one is stable.", "r²SCAN puts Cu's and Ag's filled d levels too high, so such a compound's gap is typically 0.8 to 1.5 eV too narrow, and can close."], "values": {"electron_frohlich_coupling": 1.36, "electron_polaron_binding_meV": 43, "electron_polaron_mass_m_e": 0.46, "hole_frohlich_coupling": 2.64, "hole_polaron_binding_meV": 86, "hole_polaron_mass_m_e": null, "mean_longitudinal_polar_phonon_meV": 31}, "structure": {"origin_choice": 2, "cell": {"a": 5.458, "c": 9.796}, "sites": [["Sr", "4a", 0, 0.75, 0.125], ["Cu", "8d", 0, 0, 0.5], ["O", "8e", 0, 0.25, 0.1251]], "relaxed_in": "r²SCAN", "starting_structure": "a calculated one from the Materials Project"}, "ground_state": {"method": "r²SCAN", "program": "dft", "energy_above_hull_meV_per_atom": 29, "magnetic_order": "none"}, "notes_on_the_results": {"notes": ["ε∞ is 5.56 and ε₀ is 13.6, and 1/ε∞ − 1/ε₀, as a mean over directions, is 0.104. The longitudinal polar modes that screen most lie between 17 and 79 meV. One mean stands for them only roughly.", "Electrons, at Γ: the conductivity mass is 0.35, and α uses ⟨√m⟩² = 0.36. Summed over the polar modes, α is 1.36, and with a mean phonon of 31 meV the length √(ħ/2mω) is 18.6 Å. The polaron is bound by 42.9 meV, and its mass is 0.46.", "Holes, at Γ: the conductivity mass is 1.4, and α uses ⟨√m⟩² = 1.4, over 2 bands. Summed over the polar modes, α is 2.64, and with a mean phonon of 31 meV the length √(ħ/2mω) is 9.4 Å. The polaron is bound by 85.7 meV, and its mass is 2.5. With the band's anisotropy, the coupling adds to the polaron's mass, to first order, as α = 3.03 would in a round band. The bands' mixing, which is left out, would make the polaron heavier. By direction and band, the masses run from about 0.31 to 4.7 or more, so one mass stands for them only roughly. The band is no ellipsoid, and by a rough estimate its warping could change the polaron's mass by over a fifth. So the polaron's mass counts as no value.", "Each band within 0.12 eV of an edge is calculated out to 0.4 Å⁻¹ from it, and interpolated smoothly between the calculated directions. The conductivity mass is from the carriers' mean squared speed in those bands, by Boltzmann's weights. Their kT is set to two fifths of the phonons' energy, so that a parabolic band's current would be carried at that energy.", "For the coupling and the range of masses, a band is taken as a parabola in each direction, which understates α and the polaron's mass where it flattens further out. Where it doesn't reach the phonons' energy, the parabola is fitted where it comes nearest to that, and is rough. In the coupling, a split-off band counts by its Boltzmann factor at 300 K, or is left out if it's over 0.04 eV away and flat in some direction. A polaron's mass is the conductivity mass times the factor that Feynman's whole solution gives for the ellipsoid that best fits its band."]}, "run_times": {"this_property": ["r²SCAN DFPT Γ-point phonons, permittivity and Born charges with their ground state (10 atoms, 5×5×5 k-mesh, 6×6×6 k-mesh for the field's response in a reduced basis): 2.7 min on 16 vCPUs (AMD EPYC).", "r²SCAN single point with band energies (10 atoms, 75 k-points, bands at 49 k-points): 12 s on 4 vCPUs (Intel Xeon).", "Together these used 44 vCPU-minutes."]}}